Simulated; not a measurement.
{"formula": "Rb2NaNpCl6", "space_group": "P2_1/c", "property": "relaxed structure and formation energy", "method": {"name": "r²SCAN+rVV10", "program": "dft", "known_error": "On compounds of Pa to Cm in our tests, with or without rVV10, it missed over 50 measured formation enthalpies by 0.07 to 0.08 eV per atom and 147 volumes by 2.2% on average."}, "notes": ["A learned potential took the relaxation's first steps, and DFT finished it. No distortion of lower symmetry was looked for, except any that an order of spins or orbitals brings, so the crystal may be unstable against one.", "The values with spin–orbit coupling rest on a further run, with no atom moved and the spins started along c. All the others leave it out. With Pa to Cm we haven't tested the coupling's effect on the formation energy against measurement, and it can differ much between functionals and between programs.", "The hull is built from a list of measured and predicted phases of these elements, in the same method. Most of those were relaxed by a learned potential and then loosely by DFT, which in a few left the potential's cell as it was.", "In our tests the cohesive energies of Th to Cm missed by up to 1 eV per atom.", "A label such as Cl1 counts that element's sites, in the structure's order.", "The formation energy is relative to bcc Rb, bcc Na, α-Np and Cl₂ molecules.", "Our list of phases has no other structure of this formula, so none was compared.", "A partly filled 5f shell has several states in r²SCAN, and a calculation can end in one that is up to 0.1 eV per atom above the lowest, with another gap and another ranking of the magnetic orders.", "The moments on neptunium are the spins alone, without the orbital moment, which opposes the spin and is usually as large or larger. The real moments on neptunium, and their order, may be quite different, or they may vanish.", "Neptunium has no stable isotope, so this crystal is radioactive.", "With spin–orbit coupling a gap in r²SCAN+rVV10 is usually too narrow, so it needn't be nearer the real one than the gap without.", "r²SCAN+rVV10 can choose the wrong magnetic order, or give one to a crystal that really has none."], "caution": "Some of these results are doubtful; see the notes after them.", "values": {"formation_energy_eV_per_atom": -2.365, "energy_above_hull_meV_per_atom": 32, "cohesive_energy_eV_per_atom": 3.92, "band_gap_eV": 1.9, "gap_is_direct": true, "least_direct_gap_eV": 1.9, "density_g_per_cm3": 3.55, "volume_Å3_per_atom": 30.1, "magnetic_order": "ferromagnetic", "kind_of_order_is_decided_in_this_method": false, "net_moment_μB_per_formula_unit": 4.0, "formation_energy_with_spin_orbit_eV_per_atom": -2.341, "band_gap_with_spin_orbit_eV": 1.75, "dimensions_of_bonding": 3, "is_polar": false, "nearest_neighbours_Å": {"Na–Cl": 2.73, "Np–Cl": 2.73, "Rb–Cl": 3.28}, "neighbours": {"Rb": "8 Cl at 3.28 to 3.66 Å [1 more Cl at 4.15 Å]", "Na": "6 Cl (2 at 2.73, 2 at 2.76 and 2 at 2.78 Å) [NaCl₆ octahedron]", "Np": "6 Cl (2 at 2.73 and 4 at 2.74 Å) [NpCl₆ octahedron]", "Cl1": "1 Np at 2.74 Å, 1 Na at 2.78 Å and 3 Rb (1 at 3.28, 1 at 3.50 and 1 at 3.66 Å)", "Cl2": "1 Np at 2.74 Å, 1 Na at 2.76 Å and 3 Rb (1 at 3.29, 1 at 3.58 and 1 at 3.61 Å)", "Cl3": "1 Np at 2.73 Å, 1 Na at 2.73 Å and 2 Rb at 3.29 Å"}, "lowest_mixture_of_other_formulas": [{"formula": "Rb2NpCl5", "space_group": "Pnma", "share_of_atoms": 0.8, "formation_energy_eV_per_atom": -2.46, "structure_is_by_analogy": true}, {"formula": "NaCl", "space_group": "Fm-3m", "share_of_atoms": 0.2, "formation_energy_eV_per_atom": -2.147, "structure_is_from": "the Materials Project"}], "energy_above_that_mixture_meV_per_atom": 32}, "structure": {"cell": {"a": 7.322, "b": 7.733, "c": 12.852, "beta": 124.18}, "sites": [["Rb", "4e", 0.2299, 0.065, 0.7509], ["Na", "2a", 0, 0, 0], ["Np", "2d", 0.5, 0, 0.5], ["Cl", "4e", 0.1542, 0.1991, 0.4561], ["Cl", "4e", 0.2675, 0.7023, 0.4615], ["Cl", "4e", 0.3308, 0.0202, 0.2496]], "relaxed_in": "r²SCAN+rVV10", "before_relaxation": {"source": "a calculated one from the Alexandria database", "space_group": "P2_1/c", "cell": {"a": 7.56, "b": 7.858, "c": 13.18, "beta": 124.76}, "sites": [["Rb", "4e", 0.2353, 0.0569, 0.751], ["Na", "2a", 0, 0, 0], ["Np", "2d", 0.5, 0, 0.5], ["Cl", "4e", 0.1671, 0.2009, 0.4567], ["Cl", "4e", 0.2634, 0.7117, 0.4599], ["Cl", "4e", 0.3347, 0.024, 0.2539]]}}, "notes_on_the_results": {"notes": ["Through its 6 Cl, Na shares corners with 6 Np. Through its 6 Cl, Np shares corners with 6 Na. That count leaves out Rb.", "The magnetic order is undecided, since the lowest states are too close to rank with confidence. The spins lie 7.3 Å or more apart and hardly couple, so they would be paramagnetic at all but the lowest temperatures.", "The band gap is direct, at the zone-boundary point k = (0.5, 0, 0). Both edges of the gap belong to the majority spin. r²SCAN puts the filled 5f levels of neptunium too high and the empty ones too low, so the real gap may be much wider than r²SCAN's, as it was by 1.5 to 2 eV in our tests of three dioxides. Here k is in the reciprocal axes of the conventional cell."]}, "run_times": {"relaxation_and_ground_state": ["The learned potential PET-OMat, first guess at the structure, which DFT may not use (20 atoms): 9 s on 4 vCPUs (Intel Xeon).", "r²SCAN+rVV10 single point, 15 runs (spin-polarised): from 28 s (20 atoms, 24 k-points, light settings) to 9.3 min (40 atoms, 32 k-points) on 16 vCPUs, summing to 37 min.", "r²SCAN+rVV10 relaxation (20 atoms, 18 k-points, spin-polarised, 8 steps): 4.7 min on 16 vCPUs (Intel Xeon).", "r²SCAN+rVV10 single point with band energies, 3 runs (20 atoms, spin-polarised): from 2.7 min (64 k-points, bands at 53 k-points) to 3.3 min (12 k-points, bands at 17 k-points) on 16 vCPUs (Intel Xeon), summing to 8.7 min.", "r²SCAN+rVV10+SOC single point with band energies, 2 runs (20 atoms, 12 k-points): 7.6 min (bands at 17 k-points) and 1.9 h (with a search for the band edges over many further k-points) on 16 vCPUs (Intel Xeon).", "Together these used 45 vCPU-hours."]}}